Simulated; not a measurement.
{"formula": "Cs2URu3O12", "space_group": "R-3m", "property": "Mössbauer parameters", "of": {"nucleus": "99Ru"}, "method": {"name": "r²SCAN", "program": "dft", "known_error": "In our tests its isomer shifts missed 11 measured ones by 0.06 mm/s on average, of a range of 1.9."}, "notes": ["The parameters are for atoms at rest. Velocities are for the γ ray of 89.4 keV. The coupling is eQVzz, for the excited level's tabulated quadrupole moment Q of +231 mb (Stone, IAEA, INDC(NDS)-0833, 2021).", "The hyperfine field rests on the calculated magnetic order, leaves out its orbital and dipolar parts, which can be as large, and isn't given as a value. In our tests on two oxides, with parallel spins, it was 0.9 and 2.9 times the measured one.", "The isomer shift is against Ru metal, from the density at the nucleus by a straight line that is fitted to the measured shifts of 11 sites. Four of those are complex ions, which we calculated in salts of our own choice. We haven't compared this nucleus's calculated couplings with measured ones.", "Spin–orbit coupling is left out, which can move the gradients at and beside U. In our tests it moved some heavy elements' by next to nothing, and Bi's in Bi₂Se₃ by over half.", "The gradients are those of the magnetic state, whose order, uneven filling of the orbitals or slight distortion can give a site a gradient or an asymmetry that the structure's symmetry forbids.", "The gradient at Ru depends on how its open d shell is filled, which spin–orbit coupling, left out here, can change. In our tests on four salts of Fe with nearly degenerate d orbitals, the splittings were mostly 1.6 to 3 times too large.", "A range runs over a site's atoms, which the magnetic state makes differ.", "The remaining notes are on the crystal's structure and ground state.", "A non-collinear magnetic order, of which none was calculated, may be lower.", "Without a U, r²SCAN can turn an insulating oxide or halide with moments into a metal.", "The magnetic orders were compared without spin–orbit coupling, which is strong on Ru, and can change which is lowest.", "r²SCAN can give a metal moments that are too large, or that the real one lacks, and can choose the wrong order."], "caution": "The crystal's structure or ground state is in some doubt; see the notes after the results.", "structure": {"cell": {"a": 7.187, "c": 18.718}, "sites": [["Cs", "6c", 0, 0, 0.3838], ["U", "3a", 0, 0, 0], ["Ru", "9d", 0.5, 0, 0.5], ["O", "18h", 0.1262, 0.8738, 0.1806], ["O", "18h", 0.1351, 0.8649, 0.9355]], "relaxed_in": "r²SCAN", "starting_structure": "a calculated one from the Alexandria database"}, "values": {"sites": {"Ru": {"isomer_shift_mm_per_s": {"from": 0.1, "to": 0.16}, "quadrupole_coupling_mm_per_s": {"from": -0.63, "to": 0.49}, "Vzz_1e21_V_per_m2": {"from": -8.08, "to": 6.35}, "asymmetry": {"from": 0.42, "to": 0.49}, "contact_hyperfine_field_T": null}}}, "ground_state": {"method": "r²SCAN", "program": "dft", "energy_above_hull_meV_per_atom": 0, "magnetic_order": "antiferromagnetic"}, "notes_on_the_results": {"notes": ["At Ru the calculation gives a contact hyperfine field of size 33.9 to 35.4 T.", "By Löwdin's projections, Ru's d orbitals hold 5.94 electrons, and dxy + dx²−y² − (dxz + dyz)/2 − dz² is −0.09, with z along the axis of Vzz. These counts move charge from anions to cations, so they compare only between sites with like neighbours, and to about 0.03 electron. A positive imbalance makes Vzz more positive, but uneven p orbitals, which aren't counted, often outweigh it.", "The remaining notes are on the crystal's structure and ground state.", "In its magnetic order, a distortion strains the crystal by up to 0.3% and shifts atoms by up to 0.05 Å, which is averaged out in the structure that is given."]}, "run_times": {"this_property": ["r²SCAN single point with electric field gradients, 2 runs (36 atoms, spin-polarised): 70 s (192 k-points) and 80 s (108 k-points) on 16 vCPUs.", "r²SCAN single point (36 atoms, 192 k-points, spin-polarised): 3.8 min on 16 vCPUs (Intel Xeon).", "Together these used 1.7 vCPU-hours."]}}